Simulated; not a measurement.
{"formula": "MgGeSe2", "space_group": "P-3m1", "property": "Bader charges", "method": {"name": "r²SCAN, with Bader's analysis of the density", "program": "our DFT code", "known_error": "In our tests on over 100 crystals, our DFT code's and VASP's mean charges of an element differed by 0.01 e in the median, and by about 0.3 e at most, in perchlorates, where our DFT code's match a calculation with all the electrons."}, "notes": ["A Bader charge is not an oxidation state: in a salt it's usually smaller, and in an alloy it also counts how the atoms share the space.", "Our own script averages the atoms' charges, and gives any maximum of the density on a bond between two like atoms of a non-metal or metalloid to those atoms.", "The remaining notes are on the crystal's structure and ground state.", "The gap in r²SCAN is typically 20 to 30% too narrow, by our tests."], "values": {"mean_charges_e": {"Mg": 1.67, "Ge": 0.75, "Se": -1.21}, "mean_basin_volumes_Å3": {"Mg": 6.2, "Ge": 18.1, "Se": 31.8}}, "structure": {"cell": {"a": 3.927, "c": 6.58}, "sites": [["Mg", "1a", 0, 0, 0], ["Ge", "1b", 0, 0, 0.5], ["Se", "2d", "1/3", "2/3", 0.238]], "relaxed_in": "r²SCAN", "starting_structure": "a calculated one from the Alexandria database"}, "ground_state": {"method": "r²SCAN", "program": "our DFT code", "energy_above_hull_meV_per_atom": 142, "magnetic_order": "none"}, "run_times": {"this_property": ["Our DFT code, r²SCAN single point with Bader charges (4 atoms, 450 k-points): 6 s on 4 vCPUs (AMD EPYC)."]}}